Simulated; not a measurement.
{"material": "amorphous Lu₀.₇Sn₀.₃O₁.₆₅ on GaN", "family": "amorphous insulators on GaN and silicon carbide", "design": {"channel": "GaN", "host": "Lu", "guest": "Sn", "share": 0.3, "nitrogen": 0}, "what": "one cell of amorphous Lu₀.₇Sn₀.₃O₁.₆₅", "formula": "Lu28Sn12O66", "method": "Quenched from the melt with the learned potential PET-MAD, which also gave the vibrations, and relaxed with its cell in r²SCAN (our DFT code). The gap with vibrations is from one snapshot, so its difference from the gap at rest is noisy. A gap is at Γ. It passes over one filled level for every 20 anions, and up to as many empty ones that are spread over fewer than ten atoms. The optical permittivity is from r²SCAN in VASP.", "check_against_measurements": {"summary": "Barriers for holes were compared with 18 photoemission values from three groups, mostly of simple oxides on GaN. A change of insulator within one group's values was 0.63 eV off, against 1.03 eV for predicting no change, but among the metal oxides alone it was hardly better than predicting no change. Barriers for electrons failed the same check (1.6 eV off, no better than no change), and oxynitrides, the interface's own dipole and the other properties are unchecked.", "properties": {"barrier for holes": {"bar": "missed, with an error in a change of 0.63 eV, where 0.5 was allowed and predicting no change gives 1.03", "least_change_taken_as_resolved": "0.65 eV"}}, "failed": {"barrier for electrons": "an error in a change of 1.63 eV, against a bar of 0.50 and 1.60 for predicting no change"}}, "known_limit": "Against 12 measured cases on GaN and SiC, ten of this method's conduction edges were within about 0.8 eV, as often high as low. MgO's was about 3 eV too low, and that of an oxide of Al and Ti 1.5 eV too high. So a change in the barrier for electrons between insulators was no better than predicting none.", "caveats": ["By our own rule, a cell is partly crystallised if its cations' strongest Bragg peak is over half a perfect crystal's. Glassy ones have 0.15 to 0.4 of it, and some lie between.", "The hybrid's gaps of these glasses can miss those of real films by about 2 eV either way. Silica's is 9.9 eV against a measured 8.9 (Afanas'ev and Stesmans, 2000), and MgO's barriers on GaN are 2.3 eV for holes and 0.1 for electrons, against a measured 1.2 and 2.8 (Supardan and colleagues, 2019)."], "quench_ps": 13.8, "partly_crystallised": false, "density_g_cm3": 8.338, "optical_permittivity_zz": 3.772, "gap_ev": {"r2scan": 2.505, "hse06": 3.636, "dielectric_dependent_pbe0": 4.517, "dielectric_dependent_pbe0_with_vibrations": 4.415}, "cations": {"Lu": {"anions_around": 6.393, "median_bond_angstrom": 2.238}, "Sn": {"anions_around": 5.583, "median_bond_angstrom": 2.068}}, "largest_force_left_ev_angstrom": 0.05, "structure_from_learned_potential": {"lattice_angstrom": [[11.48, 0.0, 0.0], [0.0, 11.48, 0.0], [0.0, 0.0, 11.48]], "sites_fractional": [["O", 0.5984, 0.4356, 0.4192], ["Lu", 0.9182, 0.2038, 0.3386], ["Lu", 0.9839, 0.9882, 0.5119], ["Sn", 0.0422, 0.7746, 0.0333], ["Lu", 0.5526, 0.7811, 0.0223], ["Lu", 0.802, 0.692, 0.8171], ["O", 0.4079, 0.3169, 0.4674], ["O", 0.1245, 0.8237, 0.1839], ["O", 0.687, 0.5436, 0.1861], ["O", 0.7999, 0.3085, 0.6776], ["O", 0.3573, 0.5944, 0.5318], ["O", 0.9498, 0.6499, 0.9282], ["Sn", 0.9222, 0.3111, 0.0966], ["Sn", 0.263, 0.7511, 0.4811], ["O", 0.1842, 0.6765, 0.3415], ["Sn", 0.0731, 0.7322, 0.7089], ["Lu", 0.7539, 0.1438, 0.5894], ["Lu", 0.1117, 0.0183, 0.1861], ["Lu", 0.565, 0.7553, 0.347], ["Lu", 0.4395, 0.0306, 0.9015], ["O", 0.4158, 0.8462, 0.9041], ["O", 0.8682, 0.4304, 0.9715], ["O", 0.1449, 0.4274, 0.5771], ["O", 0.0687, 0.9105, 0.6708], ["O", 0.324, 0.4393, 0.1188], ["Lu", 0.7699, 0.7818, 0.5514], ["Lu", 0.0982, 0.5222, 0.4241], ["O", 0.2852, 0.2153, 0.0771], ["O", 0.7061, 0.554, 0.7299], ["Sn", 0.3401, 0.0024, 0.3883], ["O", 0.5293, 0.0012, 0.7381], ["O", 0.6324, 0.9444, 0.9534], ["Sn", 0.3641, 0.3375, 0.9745], ["O", 0.1895, 0.9305, 0.4658], ["O", 0.389, 0.8321, 0.3901], ["Lu", 0.9949, 0.7568, 0.3037], ["O", 0.2511, 0.0507, 0.8056], ["Lu", 0.0146, 0.9753, 0.8524], ["Lu", 0.1612, 0.2309, 0.7853], ["O", 0.848, 0.3567, 0.2434], ["O", 0.2398, 0.3975, 0.8712], ["O", 1.0, 0.0297, 0.3313], ["O", 0.7359, 0.1281, 0.7829], ["Lu", 0.854, 0.2606, 0.8503], ["Lu", 0.7876, 0.5103, 0.346], ["O", 0.1194, 0.6798, 0.5501], ["O", 0.4187, 0.634, 0.78], ["O", 0.5011, 0.4128, 0.7032], ["O", 0.4212, 0.2149, 0.8635], ["Lu", 0.4563, 0.2258, 0.6798], ["O", 0.3044, 0.8285, 0.6428], ["O", 0.597, 0.8458, 0.1872], ["O", 0.9038, 0.7383, 0.1382], ["O", 0.6752, 0.6501, 0.9601], ["O", 0.3561, 0.0796, 0.5494], ["O", 0.0707, 0.4093, 0.0848], ["O", 0.9107, 0.8352, 0.4444], ["Lu", 0.276, 0.615, 0.1826], ["O", 0.0628, 0.3245, 0.3911], ["Lu", 0.1807, 0.3244, 0.2123], ["Lu", 0.5595, 0.5318, 0.835], ["O", 0.4905, 0.0921, 0.3408], ["O", 0.6665, 0.7959, 0.7423], ["O", 0.0306, 0.9543, 0.0306], ["Lu", 0.2223, 0.2632, 0.4929], ["O", 0.8495, 0.4532, 0.5101], ["O", 0.2542, 0.4569, 0.3349], ["O", 0.9092, 0.7008, 0.67], ["O", 0.5196, 0.4161, 0.9752], ["O", 0.036, 0.1977, 0.1768], ["O", 0.959, 0.5783, 0.3164], ["Lu", 0.2957, 0.7058, 0.9021], ["Sn", 0.675, 0.0181, 0.1218], ["Lu", 0.6808, 0.425, 0.603], ["Sn", 0.7117, 0.9602, 0.7924], ["O", 0.0173, 0.3671, 0.7791], ["O", 0.5992, 0.2395, 0.5661], ["O", 0.1691, 0.6018, 0.7806], ["O", 0.7993, 0.9643, 0.6151], ["O", 0.0014, 0.1512, 0.8364], ["O", 0.1295, 0.1396, 0.6075], ["O", 0.3054, 0.997, 0.2142], ["O", 0.1665, 0.6399, 0.0319], ["O", 0.452, 0.5989, 0.2902], ["Lu", 0.0654, 0.493, 0.9146], ["Lu", 0.8165, 0.5884, 0.0684], ["Lu", 0.4919, 0.82, 0.6831], ["Sn", 0.4164, 0.4808, 0.4132], ["O", 0.922, 0.1706, 0.523], ["O", 0.8577, 0.8809, 0.8519], ["O", 0.2645, 0.1833, 0.3216], ["O", 0.7305, 0.1859, 0.3885], ["O", 0.5002, 0.3038, 0.2324], ["O", 0.2918, 0.296, 0.6677], ["Lu", 0.2959, 0.4861, 0.691], ["Lu", 0.5225, 0.4806, 0.1488], ["O", 0.5055, 0.0838, 0.0745], ["O", 0.4161, 0.6554, 0.0575], ["Lu", 0.9668, 0.3437, 0.5953], ["Sn", 0.4014, 0.1504, 0.1941], ["Sn", 0.5698, 0.2502, 0.391], ["Sn", 0.229, 0.993, 0.6422], ["O", 0.5818, 0.8206, 0.5233], ["O", 0.7182, 0.6721, 0.408], ["O", 0.1249, 0.81, 0.8681], ["O", 0.8239, 0.1939, 0.0222]]}, "structure_after_r2scan": {"lattice_angstrom": [[11.285, 0.114, 0.144], [0.114, 10.924, -0.291], [0.144, -0.291, 11.933]], "sites_fractional": [["O", 0.6014, 0.448, 0.4138], ["Lu", 0.905, 0.1812, 0.3191], ["Lu", 0.9966, 0.9722, 0.5083], ["Sn", 0.0289, 0.7741, 0.0306], ["Lu", 0.5437, 0.7867, 0.0321], ["Lu", 0.8066, 0.6688, 0.8191], ["O", 0.4064, 0.3282, 0.4681], ["O", 0.1173, 0.7991, 0.181], ["O", 0.6682, 0.5734, 0.2017], ["O", 0.7959, 0.3082, 0.6415], ["O", 0.3863, 0.6107, 0.5323], ["O", 0.9384, 0.6355, 0.9393], ["Sn", 0.9183, 0.272, 0.0757], ["Sn", 0.2866, 0.7667, 0.4892], ["O", 0.2085, 0.6933, 0.3577], ["Sn", 0.0768, 0.7394, 0.7191], ["Lu", 0.7499, 0.1314, 0.5713], ["Lu", 0.1252, 0.003, 0.1939], ["Lu", 0.5921, 0.7397, 0.336], ["Lu", 0.4782, 0.0338, 0.8979], ["O", 0.4022, 0.8732, 0.9445], ["O", 0.8201, 0.3972, 0.9872], ["O", 0.1278, 0.4439, 0.5685], ["O", 0.0689, 0.9184, 0.6747], ["O", 0.3053, 0.4427, 0.127], ["Lu", 0.8042, 0.7355, 0.5441], ["Lu", 0.0861, 0.5696, 0.4364], ["O", 0.2844, 0.2004, 0.0852], ["O", 0.7213, 0.4983, 0.7695], ["Sn", 0.3484, 0.0135, 0.3933], ["O", 0.5515, 0.9741, 0.7347], ["O", 0.6506, 0.9437, 0.9486], ["Sn", 0.348, 0.3257, 0.9827], ["O", 0.1994, 0.9396, 0.4707], ["O", 0.4289, 0.8504, 0.4176], ["Lu", 0.9509, 0.7759, 0.2916], ["O", 0.1999, 0.0729, 0.8051], ["Lu", 0.023, 0.0024, 0.8705], ["Lu", 0.1458, 0.2559, 0.7668], ["O", 0.8453, 0.3488, 0.2233], ["O", 0.2297, 0.3851, 0.8824], ["O", 0.9874, 0.9846, 0.3222], ["O", 0.7551, 0.1261, 0.767], ["Lu", 0.8279, 0.3057, 0.82], ["Lu", 0.8031, 0.5073, 0.33], ["O", 0.1702, 0.6769, 0.5838], ["O", 0.4261, 0.6547, 0.7838], ["O", 0.4968, 0.4287, 0.6977], ["O", 0.4192, 0.2105, 0.8542], ["Lu", 0.447, 0.2399, 0.6739], ["O", 0.3271, 0.8548, 0.6454], ["O", 0.6168, 0.8706, 0.1834], ["O", 0.8777, 0.756, 0.1229], ["O", 0.6655, 0.6479, 0.9617], ["O", 0.3547, 0.1008, 0.5529], ["O", 0.0522, 0.3961, 0.076], ["O", 0.9763, 0.7768, 0.4704], ["Lu", 0.257, 0.6419, 0.1828], ["O", 0.0391, 0.3233, 0.388], ["Lu", 0.1551, 0.3359, 0.2188], ["Lu", 0.5511, 0.5248, 0.8472], ["O", 0.4955, 0.0968, 0.3358], ["O", 0.6844, 0.7689, 0.727], ["O", 0.0388, 0.9592, 0.0386], ["Lu", 0.2173, 0.282, 0.4842], ["O", 0.8387, 0.5018, 0.5065], ["O", 0.2406, 0.4518, 0.3565], ["O", 0.9251, 0.6683, 0.6796], ["O", 0.504, 0.4103, 0.9779], ["O", 0.0385, 0.1817, 0.1768], ["O", 0.9776, 0.5772, 0.2913], ["Lu", 0.2932, 0.7201, 0.9088], ["Sn", 0.6805, 0.0154, 0.1067], ["Lu", 0.6676, 0.4367, 0.5968], ["Sn", 0.7316, 0.9468, 0.7695], ["O", 0.9945, 0.3751, 0.7684], ["O", 0.5937, 0.243, 0.5598], ["O", 0.1724, 0.6021, 0.7922], ["O", 0.8042, 0.9379, 0.5952], ["O", 0.9591, 0.1889, 0.9178], ["O", 0.1162, 0.1557, 0.6007], ["O", 0.3224, 0.9776, 0.2225], ["O", 0.1626, 0.6375, 0.0227], ["O", 0.4403, 0.6111, 0.2845], ["Lu", 0.0713, 0.4907, 0.9238], ["Lu", 0.7997, 0.5812, 0.0711], ["Lu", 0.5086, 0.7814, 0.6595], ["Sn", 0.411, 0.4904, 0.4007], ["O", 0.9166, 0.1529, 0.4988], ["O", 0.8752, 0.8782, 0.8411], ["O", 0.2562, 0.177, 0.3218], ["O", 0.7242, 0.1785, 0.3826], ["O", 0.4894, 0.3153, 0.2404], ["O", 0.2813, 0.3205, 0.6636], ["Lu", 0.2906, 0.5176, 0.6693], ["Lu", 0.5074, 0.4856, 0.1467], ["O", 0.525, 0.1018, 0.0779], ["O", 0.4096, 0.6597, 0.0609], ["Lu", 0.9593, 0.3501, 0.5629], ["Sn", 0.401, 0.1487, 0.1983], ["Sn", 0.5671, 0.2597, 0.3904], ["Sn", 0.2266, 0.0102, 0.6443], ["O", 0.6109, 0.7157, 0.516], ["O", 0.7771, 0.7182, 0.3592], ["O", 0.1196, 0.8183, 0.8733], ["O", 0.8118, 0.1185, 0.1346]]}, "run_times": ["r²SCAN and HSE06 on the channel's crystal in our DFT code (4 atoms): 11 s on 16 vCPUs (Intel Xeon).", "melt, quench and vibrations of the glass with PET-MAD, 6 runs (106 atoms): 995 to 1,423 s each on 4 vCPUs (Intel Xeon).", "r²SCAN relaxation of the glass in our DFT code, 6 runs (106 atoms): 436 to 1,672 s each on 16 vCPUs (AMD EPYC, Intel Xeon).", "levels of the glass in our DFT code, once with HSE06 and twice with dielectric-dependent PBE0, 6 runs (106 atoms): 531 to 968 s each on 16 vCPUs (AMD EPYC, Intel Xeon).", "melt and quench of the insulator on the channel with PET-MAD, 10 runs (283 atoms): 881 to 1,497 s each on 16 vCPUs (AMD EPYC).", "r²SCAN relaxation of the stack in our DFT code, 10 runs (373 atoms): 369 to 1,228 s each on 16 vCPUs (AMD EPYC, Intel Xeon)."]}